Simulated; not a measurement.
{"formula": "InIrSe3", "space_group": "R-3", "property": "effective masses", "method": {"name": "r²SCAN without spin–orbit coupling or phonons, as the bare bands' conductivity masses, averaged over each edge's carriers at 300 K", "program": "The DFT code and BoltzTraP2 26.3.1"}, "notes": ["A carrier's mass is the harmonic mean over directions.", "The distance to the next band is the least at one k-point, among the states within 0.1 eV of the edge.", "Spin–orbit coupling on its heavy atoms can change the masses markedly.", "Coordinates of k are in the reciprocal axes of the conventional cell."], "caution": "Some of these results are doubtful; see the notes after them.", "values": {"electron_mass_mₑ": 0.44, "electron_masses_by_direction_mₑ": {"in the ab plane": 0.42, "along c": 0.46}, "electron_density_of_states_mass_mₑ": 1.4, "effective_density_of_conduction_states_at_300_K_per_cm3": 4.1e+19, "conduction_bottom_at": "near k = (0.16, 0.26, 1.04)", "distance_to_the_next_conduction_band_eV": 0.45, "hole_mass_mₑ": 1.1, "hole_masses_by_direction_mₑ": {"in the ab plane": 1.0, "along c": 1.2}, "hole_density_of_states_mass_mₑ": 4.2, "effective_density_of_valence_states_at_300_K_per_cm3": 2.2e+20, "valence_top_at": "near k = (0.34, 0.09, 1.08)", "distance_to_the_next_valence_band_eV": 0.26}, "structure": {"cell": {"a": 6.605, "c": 17.804}, "sites": [["In", "6c", 0, 0, 0.128], ["Ir", "6c", 0, 0, 0.3423], ["Se", "18f", 0.0219, 0.3922, 0.9212]], "relaxed_in": "r²SCAN", "starting_structure": "a calculated one from the Alexandria database"}, "ground_state": {"method": "r²SCAN", "program": "dft", "energy_above_hull_meV_per_atom": 56, "magnetic_order": "none"}, "notes_on_the_results": {"notes": ["The gap of these bands, 0.73 eV, is well under HSE06's with spin–orbit coupling, 1.25, so their edges may be other states than the real ones, or have other shapes.", "The remaining notes are on the crystal's structure and ground state.", "At its size, the gap in r²SCAN is typically 20 to 40% too narrow, by our tests, and can be under half the real one."], "on_the_method": {"known_error": "These bands' gap is far from HSE06's, which our tests don't cover, and a light band's mass can then be off by a factor of two or more."}}, "run_times": {"this_property": ["r²SCAN single point with band energies, 3 runs (10 atoms, 100 k-points): from 10 s (bands at 1 k-point) to 26 s (bands at 56 k-points) on 4 vCPUs (Intel Xeon), summing to 53 s.", "r²SCAN single point with band energies, 4 runs (10 atoms, 100 k-points): from 19 s (bands at 280 k-points) to 23 s (bands at 320 k-points) on 16 vCPUs (Intel Xeon), summing to 85 s.", "BoltzTraP2, band interpolation and Boltzmann transport (10 atoms, 4 bands, 583 irreducible k-points): 26 s on 4 vCPUs (AMD EPYC).", "Together these used 28 vCPU-minutes."]}}